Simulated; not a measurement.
{"formula": "BaNiIrGe2", "space_group": "I-4m2", "property": "relaxed structure and formation energy", "method": {"name": "r²SCAN", "program": "dft", "known_error": "On alloys and other crystals with few anions or none in our tests, it missed measured formation enthalpies by 0.05 eV per atom and volumes by 1.5% on average. Its competing phases and elements may have used any of our builds. Put on one zero, their energies agreed within 0.13 meV per atom in nine of ten, but about one magnetic run in fifty ended in another state."}, "notes": ["A learned potential took the relaxation's first steps, and DFT finished it. No distortion of lower symmetry was looked for, except any that an order of spins or orbitals brings, so the crystal may be unstable against one.", "The values with spin–orbit coupling rest on a further run, with no atom moved. All the others leave it out.", "The hull is built from a list of measured and predicted phases of these elements, in the same method. Most of those were relaxed by a learned potential and then loosely by DFT, which in a few left the potential's cell as it was.", "In our tests the cohesive energies of 22 transition metals missed by 0.4 eV per atom on average, and a compound carries its elements' errors in proportion.", "The states at the Fermi level are averaged over about 0.1 eV.", "The formation energy is relative to bcc Ba, ferromagnetic fcc Ni, fcc Ir and diamond Ge.", "Our list of phases has no other structure of this formula, so none was compared."], "structure": {"cell": {"a": 3.988, "c": 13.187}, "sites": [["Ba", "2a", 0, 0, 0], ["Ni", "2c", 0, 0.5, 0.25], ["Ir", "2d", 0, 0.5, 0.75], ["Ge", "4e", 0, 0, 0.3519]], "relaxed_in": "r²SCAN", "before_relaxation": {"source": "a calculated one from the Alexandria database", "space_group": "I-4m2", "cell": {"a": 4.075, "c": 12.894}, "sites": [["Ba", "2a", 0, 0, 0], ["Ni", "2c", 0, 0.5, 0.25], ["Ir", "2d", 0, 0.5, 0.75], ["Ge", "4e", 0, 0, 0.3533]]}}, "values": {"formation_energy_eV_per_atom": -0.572, "energy_above_hull_meV_per_atom": 39, "cohesive_energy_eV_per_atom": 4.89, "band_gap_eV": 0.0, "states_at_fermi_level_per_eV_per_atom": 0.48, "unenhanced_sommerfeld_coefficient_mJ_per_K2_per_mol_of_atoms": 1.14, "density_g_per_cm3": 8.45, "volume_Å3_per_atom": 20.98, "magnetic_order": "none", "formation_energy_with_spin_orbit_eV_per_atom": -0.566, "band_gap_with_spin_orbit_eV": 0.0, "states_at_fermi_level_with_spin_orbit_per_eV_per_atom": 0.48, "dimensions_of_bonding": 3, "is_polar": false, "nearest_neighbours_Å": {"Ir–Ge": 2.4, "Ni–Ge": 2.4, "Ba–Ge": 3.43}, "neighbours": {"Ba": "8 Ge at 3.43 Å, 4 Ni at 3.85 Å, 4 Ir at 3.85 Å and 4 Ba at 3.99 Å", "Ni": "4 Ge at 2.40 Å and 4 Ir at 2.82 Å", "Ir": "4 Ge at 2.40 Å and 4 Ni at 2.82 Å", "Ge": "2 Ni at 2.40 Å, 2 Ir at 2.40 Å and 4 Ba at 3.43 Å"}, "shortest_distances_of_other_pairs_Å": {"Ge–Ge": 3.9, "Ni–Ni": 3.99, "Ir–Ir": 3.99}, "lowest_mixture_of_other_formulas": [{"formula": "BaIr2Ge2", "space_group": "P2_1/c", "share_of_atoms": 0.5, "formation_energy_eV_per_atom": -0.701, "structure_is_by_analogy": true}, {"formula": "BaNi2Ge2", "space_group": "Cmcm", "share_of_atoms": 0.5, "formation_energy_eV_per_atom": -0.522, "structure_is_by_analogy": true}], "energy_above_that_mixture_meV_per_atom": 39}, "notes_on_the_results": {"notes": ["No lower state came from starting with parallel or opposed spins."]}, "run_times": {"relaxation_and_ground_state": ["The learned potential PET-OMat, first guess at the structure, which DFT may not use (5 atoms): 8 s on 4 vCPUs (Intel Xeon).", "r²SCAN single point, 10 runs: from 9 s (5 atoms, 392 k-points, light settings) to 45 s (10 atoms, 200 k-points, spin-polarised, light settings) on 4 vCPUs (AMD EPYC), summing to 3.1 min.", "r²SCAN single point (10 atoms, 288 k-points, spin-polarised, light settings): 22 s on 16 vCPUs (AMD EPYC).", "r²SCAN relaxation (5 atoms, 400 k-points, 5 steps): 16 s on 4 vCPUs (AMD EPYC).", "r²SCAN single point with band energies (5 atoms, 400 k-points, bands at 184 k-points): 28 s on 4 vCPUs (AMD EPYC).", "r²SCAN single point with density of states (5 atoms, 243 k-points, 1,944-point k-mesh for the density of states): 22 s on 4 vCPUs (AMD EPYC).", "r²SCAN+SOC single point with density of states (5 atoms, 243 k-points, 1,944-point k-mesh for the density of states): 13 s on 16 vCPUs (AMD EPYC).", "Together these used 27 vCPU-minutes."]}}